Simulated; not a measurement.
{"formula": "C18H6F10", "space_group": "P-1", "property": "spin–orbit splittings at the band edges", "method": {"name": "r²SCAN with spin–orbit coupling", "program": "dft", "known_error": "In our tests on 11 semiconductors with no atom heavier than tellurium, r²SCAN's split-off energies were typically 5% under the measured ones (in Carrier and Wei, arXiv:cond-mat/0403409), while its gaps are usually too narrow, and its spin splittings have had only one test against measurement (Sakano et al., arXiv:1205.3005)."}, "notes": ["The bands, and so the gap, were made self-consistent with spin–orbit coupling, with no atom moved.", "The crystal has an inversion, which with time reversal keeps every level twofold, so no band's spins are split.", "Coordinates of k are in the reciprocal axes of the conventional cell."], "caution": "The crystal's structure or ground state is in some doubt; see the notes after the results.", "structure": {"cell": {"a": 5.757, "b": 8.052, "c": 8.394, "alpha": 78.66, "beta": 76.05, "gamma": 74.28}, "sites": [["C", "2i", 0.007, 0.2749, 0.225], ["C", "2i", 0.0342, 0.9618, 0.2667], ["C", "2i", 0.1126, 0.1059, 0.2854], ["C", "2i", 0.1347, 0.7819, 0.3257], ["C", "2i", 0.1618, -0.0026, 0.8177], ["C", "2i", 0.1862, 0.6909, 0.8575], ["C", "2i", 0.2708, 0.8292, 0.8789], ["C", "2i", 0.3242, 0.716, 0.4072], ["C", "2i", 0.4055, 0.5342, 0.459], ["H", "2i", 0.0453, 0.6905, 0.2998], ["H", "2i", 0.3107, 0.4466, 0.4313], ["H", "2i", 0.4212, 0.8007, 0.4363], ["F", "2i", 0.0882, 0.4066, 0.2483], ["F", "2i", 0.2494, 0.1259, 0.8428], ["F", "2i", 0.2887, 0.5283, 0.9137], ["F", "2i", 0.2954, 0.085, 0.3661], ["F", "2i", 0.4552, 0.8003, 0.9581]], "relaxed_in": "r²SCAN+rVV10", "starting_structure": "a measured one from the Crystallography Open Database"}, "values": {"r²SCAN_gap_without_the_coupling_eV": 1.8, "r²SCAN_gap_with_the_coupling_eV": 1.8, "valence_top_at": "zone-boundary point k = (0.5, 0, 0.5)", "conduction_bottom_at": "zone-boundary point k = (0, 0.5, 0.5)", "valence_spin_splitting_meV": 0, "valence_spin_splitting_coefficient_α_eV_Å": 0, "conduction_spin_splitting_meV": 0, "conduction_spin_splitting_coefficient_α_eV_Å": 0}, "ground_state": {"method": "r²SCAN+rVV10", "program": "dft", "energy_above_hull_meV_per_atom": 364, "magnetic_order": "none"}, "notes_on_the_results": {"notes": ["Without the coupling, neither edge is a threefold level that lies clear of the other bands, so no split-off energy is given.", "The remaining notes are on the crystal's structure and ground state.", "Its volume ends 6% smaller than in the measured structure from which it began. The calculation leaves out thermal and zero-point expansion.", "In our tests on crystals of molecules, so narrow a gap in r²SCAN+rVV10 was typically 25 to 40% narrower than HSE06's, which may itself be too narrow."]}, "run_times": {"this_property": ["r²SCAN single point, 2 runs (34 atoms): 5 s (36 k-points) and 13 s (120 k-points) on 16 vCPUs (AMD EPYC).", "r²SCAN single point with band energies, 3 runs (34 atoms, 36 k-points): from 8 s (bands at 15 k-points) to 13 s (bands at 131 k-points) on 16 vCPUs (AMD EPYC), summing to 31 s.", "r²SCAN+SOC single point with band energies (34 atoms, 36 k-points, with a search for the band edges over many further k-points): 20 s on 16 vCPUs (AMD EPYC).", "Together these used 18 vCPU-minutes."]}}